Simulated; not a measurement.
{"step": "Ti(CH2)Cl3* → TiCl3* + CH2*", "face": "Ti₅Si₃(0001)", "about": "Part of a network of reactions for the thermal atomic layer deposition of Ti5Si3 on itself. The slab was cut from the crystal at rev-vdW-DF2's lattice (a = 7.444, c = 5.105 Å), and is 7.7 Å thick, with its lowest 53% of atoms held and Si and Ti outermost. In rev-vdW-DF2 it had the lowest surface energy of 13 endings of 3 low-index faces that aren't polar, each in its smallest cell, at chemical potentials midway between those of the film's equilibria with its two neighbouring solids. It's a magnet in rev-vdW-DF2, with up to 0.3 μB on an atom, and the learned potentials that proposed its structures take no spin. In rev-vdW-DF2's tests of this slab with Cl, CO and an adatom, a finer k-mesh than the energies' moved an energy of adsorption by up to 0.005 eV (0.2%), and more held layers by 0.08 eV (3.8%), where the percentages are of those energies' mean size. The moments lie in the slab's held underside, and the calculated crystal has none. They vary by a few μB a cell with the method and the k-mesh, at little cost in energy. r²SCAN+rVV10 would make the clean slab a stronger magnet, and 10 meV an atom lower than without spin, but that state isn't used.", "method": "Plane-wave PAW DFT in our DFT code. rev-vdW-DF2 made the structures and vibrations, from starts that learned potentials proposed, and r²SCAN+rVV10, optB88-vdW and RPBE are single points on those structures. optB88-vdW is close kin to rev-vdW-DF2, so their agreement shows little, and RPBE has no dispersion, so it binds large fragments too weakly. A star marks what is adsorbed. Each fragment is alone in its cell on a clean face, where a film that grows is crowded and rough. Energies are electronic, with no zero-point energy unless they say so. The slab is Ti54Si36, with its lowest 48 atoms held, in a cell of 1.44 nm² by 25 Å, with a dipole correction. Its k-mesh is 2×2 shifted for structures and 3×3 shifted for energies, which are extrapolated from a Gaussian smearing of 0.2 eV. Each energy had a search for lower electronic states. rev-vdW-DF2's also tested for a magnet, and the other methods have spin only where it found one. Wavenumbers are with the slab held still, so by the reduced mass the stretch of a bond to one of its atoms is too low, by up to about half where that atom is much the lighter. Reactants and products are each at their lowest found, and apart, from runs that aren't among those timed here. Atoms count as bonded within 1.22 times the sum of their covalent radii plus 0.1 Å, and hollows of different stacking aren't told apart.", "search": "The learned potential PET-MAD began 18 scans and 40 guesses with the bonds half made, and refined the lowest, which it also tried at 24 other places. Another learned potential climbed from 32 copies of the lowest tops. DFT tried 3 of the lowest paths, and a lower one may exist. Moves between sites and conformers are taken to be faster than the step. One calculator jumped between all these structures, which is the likely cause of any warning on its trajectory's energy.", "known_errors": ["Against 15 barriers of small molecules on Ru, Rh, Ir and NiAl, derived from measurements (three are those of functionals that match molecular beams, one of them RPBE), the mean absolute error was 0.41 eV (46% of the mean size) in rev-vdW-DF2, 0.50 (55%) in r²SCAN+rVV10, 0.35 (39%) in optB88-vdW and 0.16 (18%) in RPBE. On average rev-vdW-DF2 put the 7 from the gas 0.56 eV (77%) too low, the 5 splittings on the surface 0.29 eV (31%) too low and the 3 recombinations 0.28 eV (22%) too high. In rev-vdW-DF2, 29 differences between them of over 0.2 eV (0.87 on average) were 58% off, and 86% had the right sign. So rev-vdW-DF2 missed our pass mark (0.2 eV and 25%, with differences under 50% off and 85% right in sign). RPBE met it. Trends between faces are barely tested. No measured case had a halogen, a precursor or a large ligand, or was on Mo or a silicide.", "In all 26 whole reactions that were checked against tabulated enthalpies (of metal halides, carbonyls and RuO₄), all four methods put the way from the gaseous precursor to the film too far uphill, by a mean 1.6 to 1.9 eV a molecule (47% to 57% of the mean size). Their spread doesn't show this error, and how it's shared among the steps is unknown.", "A random 162 steps were searched again on PET-MAD alone, about three times as hard and from another seed. In rev-vdW-DF2 its top was over 0.1 eV lower (about 14% of a typical barrier) in 24, and that much higher in 11. Only 10 of the lower ones were converged saddles that lead to the products, and those were at most 0.5 eV lower.", "As a test of the program alone, VASP made r²SCAN+rVV10 single points on the same structures for 1099 steps of smaller fragments without spin. Its barriers differed from our DFT code's by a mean 0.004 eV (0.6% of their mean size), and by at most 0.03."], "outcome": "The top is a saddle that was converged on DFT's forces, with a negative curvature along its mode. DFT relaxations from its two sides gave the structures before and after it. Those could stop at 0.05 eV/Å, so either may be a shelf and no true minimum.", "top_above_the_reactants_eV": {"rev-vdW-DF2": 0.14, "r²SCAN+rVV10": 0.16, "optB88-vdW": 0.11, "RPBE": -0.04, "range": "0.20 eV, 178% of their mean size (0.05 eV without RPBE)"}, "reaction_energy_eV": {"rev-vdW-DF2": -1.33, "r²SCAN+rVV10": -1.39, "optB88-vdW": -1.25, "RPBE": -1.37, "range": "0.14 eV, 10% of their mean size (0.14 eV without RPBE)", "signs": "agree"}, "rates": {"about": "By transition-state theory, at kT/h over the highest in free energy of the top and the two sides, with no tunnelling, diffusion or count of equivalent paths. Where two fragments meet, a constant is per site, and is to be multiplied by both coverages. The adsorbate's atoms vibrate harmonically on a rigid slab, with imaginary modes and those under 50 cm⁻¹ raised to that, which understates the entropy of what is loosely bound.", "°C": [200, 300, 400], "forward": {"rev-vdW-DF2_zero_point_change_to_the_top_eV": 0.0, "rev-vdW-DF2_prefactor_over_the_top_at_300_°C_per_s": "1.8e+13", "log10_rate_constant_per_s": {"rev-vdW-DF2": [11.7, 12.0, 12.2], "r²SCAN+rVV10": [11.5, 11.9, 12.1], "optB88-vdW": [12.0, 12.3, 12.5], "RPBE": [13.0, 13.1, 13.1], "range": [1.5, 1.2, 1.0], "range_without_RPBE": [0.5, 0.4, 0.4]}}, "backward": {"rev-vdW-DF2_zero_point_change_to_the_top_eV": 0.02, "rev-vdW-DF2_prefactor_over_the_top_at_300_°C_per_s": "2.8e+12", "log10_rate_constant_per_s": {"rev-vdW-DF2": [-3.4, -0.7, 1.3], "r²SCAN+rVV10": [-4.2, -1.3, 0.7], "optB88-vdW": [-2.2, 0.4, 2.2], "RPBE": [-2.5, 0.1, 1.9], "range": [2.0, 1.7, 1.5], "range_without_RPBE": [2.0, 1.7, 1.5]}}}, "in_rev-vdW-DF2": {"apart": {"Ti(CH2)Cl3*": "Ti to 1 Si and 2 Ti; C to 3 Ti; H to 2 Ti; Cl to 1 Ti (×3)", "TiCl3*": "Ti to 3 Si and 4 Ti; Cl to 1 Ti (×3)", "CH2*": "C to 3 Ti; H to 1 Ti (×2)"}, "along_the_path": {"before": {"eV_against_the_top_on_the_structures_mesh": -0.03, "parting_Ti1–C2_Å": 2.35, "bonded": "Ti to 1 Si and 2 Ti; C to 3 Ti; H to 1 Ti; Cl to 1 Ti (×2)"}, "top": {"eV_against_the_top_on_the_structures_mesh": 0.0, "parting_Ti1–C2_Å": 2.77, "bonded": "Ti to 1 Si and 3 Ti; C to 3 Ti; H to 1 Ti; Cl to 1 Ti (×2)"}, "after": {"eV_against_the_top_on_the_structures_mesh": -0.33, "parting_Ti1–C2_Å": 3.88, "bonded": "Ti to 1 Si and 3 Ti; C to 1 Si and 2 Ti; H to 1 Ti; Cl to 1 Ti (×3)"}}, "at_the_top": {"bonds_to_the_slab_Å": {"Ti1–Si(s)": [2.43], "Ti1–Ti(s)": [3.05, 3.19, 3.4], "C2–Ti(s)": [2.08, 2.21, 2.34], "H4–Ti(s)": [2.04], "Cl5–Ti(s)": [2.52], "Cl6–Ti(s)": [2.44]}, "own_bonds_Å": {"C2–H3": 1.11, "C2–H4": 1.13, "Ti1–Cl5": 2.33, "Ti1–Cl6": 2.36, "Ti1–Cl7": 2.25}, "bader_charge_e": -1.29, "bader_charges_e": {"Ti1": 1.55, "C2": -1.01, "H3": 0.05, "H4": -0.02, "Cl5": -0.63, "Cl6": -0.64, "Cl7": -0.6}, "work_function_eV": {"clean": 4.54, "with_it": 4.81}, "d_band_centre_of_the_bonded_atoms_when_clean_eV": 0.95, "moment_of_the_cell_μB": {"clean": 2.07, "with_it": 2.84}, "largest_move_of_a_slab_atom_Å": 0.39, "wavenumbers_cm-1": "47i 46 59 81 82 108 163 196 208 247 283 312 327 401 462 497 566 656 1341 2654 2935", "structure_Å": "Ti1 0.00 0.00 2.01; C2 -2.22 1.42 1.17; H3 -2.97 1.27 1.97; H4 -1.44 2.06 1.68; Cl5 -1.83 -1.37 2.49; Cl6 1.85 -1.38 2.50; Cl7 0.53 1.79 3.27; Ti(s) -2.30 -0.67 0.12; Ti(s) 2.36 -1.55 0.12; Ti(s) -0.87 2.06 -0.27; Si(s) 0.17 -0.28 -0.39; Ti(s) -3.85 2.06 -0.18"}}, "notes": ["In RPBE the top lies below the reactants or the products, so the barrier is only the rise to the higher of those."], "doubts": ["Some of these results are doubtful; see the notes after them."], "notes_on_the_results": {"doubts": ["Ti(CH2)Cl3* has no spin in r²SCAN+rVV10, which would make the slab a stronger magnet. Its energy includes rev-vdW-DF2's change with spin less the clean slab's, of -0.02 eV.", "Ti(CH2)Cl3* had the program's warning on its electronic state: unconfirmed state.", "TiCl3* has no spin in r²SCAN+rVV10, which would make the slab a stronger magnet. Its energy includes rev-vdW-DF2's change with spin less the clean slab's, of -0.03 eV.", "TiCl3* had the program's warning on its electronic state: changed order, unconfirmed state.", "CH2* has no spin in r²SCAN+rVV10, which would make the slab a stronger magnet. Its energy includes rev-vdW-DF2's change with spin less the clean slab's, of -0.01 eV.", "CH2* had the program's warning on its electronic state: unconfirmed state.", "The top has no spin in r²SCAN+rVV10, which would make the slab a stronger magnet. Its energy includes rev-vdW-DF2's change with spin less the clean slab's, of -0.02 eV.", "The top had the program's warning on its electronic state: unconfirmed state."]}, "run_times": ["a search for a fragment's poses with the learned potential PET-MAD (97 atoms): 830 s on 16 vCPUs (Intel Xeon).", "a search for a step's saddles with the learned potential PET-MAD (97 atoms): 823 s on 16 vCPUs (AMD EPYC).", "rev-vdW-DF2 search for a saddle and its ends in our DFT code, with the learned potential PET-MAD choosing the steps, 2 runs (97 atoms): 1,515 to 2,179 s each on 16 vCPUs (AMD EPYC).", "rev-vdW-DF2 relaxation of a slab in our DFT code (90 atoms): 360 s on 16 vCPUs (AMD EPYC).", "rev-vdW-DF2 single point on a slab in our DFT code, with a search for lower electronic states, 5 runs (90 to 97 atoms): 38 to 9,352 s each on 16 vCPUs (AMD EPYC, Intel Xeon).", "r²SCAN+rVV10 single point on a slab in our DFT code, with a search for lower electronic states, 2 runs (90 to 97 atoms): 334 to 642 s each on 16 vCPUs (Intel Xeon).", "optB88-vdW single point on a slab in our DFT code, with a search for lower electronic states, 2 runs (90 to 97 atoms): 889 to 1,620 s each on 16 vCPUs (AMD EPYC, Intel Xeon).", "RPBE single point on a slab in our DFT code, with a search for lower electronic states, 2 runs (90 to 97 atoms): 1,175 to 2,052 s each on 16 vCPUs (AMD EPYC, Intel Xeon).", "searches for saddles and their ends with a learned potential, and not DFT (97 atoms): 37 s on one shared H100.", "rev-vdW-DF2 force constants of an adsorbate by finite differences in our DFT code, 2 runs (97 atoms): 1,386 to 3,072 s each on 16 vCPUs (Intel Xeon)."]}